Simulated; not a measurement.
{"series": "On HfF₄(100), MCl₄ hands one Cl to one Hf atom, and leaves with one of the surface's halogen atoms", "what_changes": "the central atom M", "about": "These values are gathered from the members' own records, and the series may have further members that aren't given here. A pair of members is compared in the methods that have both. The methods disagree on it if two put it in opposite orders, each by more than any stated margin, and it's otherwise too close to tell if one is within that margin. Signs are counted likewise. A percentage is null where the mean size is within the margin. Agreement between methods doesn't show that they're right.", "quantities": [{"quantity": "the barrier from the lowest earlier minimum on the surface to the saddle, in eV", "methods_and_checks": ["A model of a step in thermal atomic layer etching. Materials and reagents are varied systematically, so this pair needn't be a known or workable etch. A star marks what is bound to the surface. Each gas is the one written molecule, though some would condense or form dimers, as those of Al and Ga do strongly. Plane-wave PAW DFT on slabs in the DFT code, with no zero-point terms. A learned potential proposed the structures, r²SCAN+rVV10 converged them, and any other method is a single point on those. This sort missed our check against the temperatures at which chlorosilanes begin to exchange Cl for F on fluoride powders, which tests only an order. Over 14 cases, the path's highest point over the free reagent in r²SCAN+rVV10 put 16 of 22 like pairs (73%) in the measured order, where the mark was 75% and chance gives 50%. No other reagent or sort of surface was tested. Si(CH₃)₄, which doesn't react, lay above SiCl₄ on 5 of the 5 fluorides that have both values, where the mark was 5 of 6. No single step's measured barrier was found. RPBE has no dispersion term, so can put a state that dispersion binds, as it does a large adsorbed molecule, far too high. The methods' agreement is therefore also counted without it. A search with twice the effort and another seed led DFT to a highest saddle or a product over 0.1 eV lower in 8 of 28 repeated cases (by up to 1.19 eV), and to another sort of outcome in 3. On bare oxides alone, it found a lower one in 4 of 7. "], "members": [{"member": "C", "note": "F* + CCl₄ → Cl* + CFCl₃. C goes to a terminal F of the same Hf atom. On its way CCl₃ is held as a cation, with a Bader charge of +0.9. In r²SCAN+rVV10 this path's own products lie 0.2 eV above the saddle.", "r²SCAN+rVV10": 0.45, "HSE06-D3(BJ)": 0.55, "rev-vdW-DF2": 0.52, "RPBE": 0.6, "ωB97M-V": 0.64}, {"member": "Ge", "note": "F* + GeCl₄ → Cl* + GeFCl₃. Ge goes to a terminal F of the same Hf atom. In r²SCAN+rVV10 this path's own products lie 0.3 eV above the saddle.", "r²SCAN+rVV10": 0.67, "HSE06-D3(BJ)": 0.7, "rev-vdW-DF2": 0.64, "RPBE": 0.67, "ωB97M-V": 0.73}, {"member": "Si", "note": "F* + SiCl₄ → Cl* + SiFCl₃. Si goes to a terminal F of the same Hf atom.", "r²SCAN+rVV10": 0.85, "HSE06-D3(BJ)": 0.83, "rev-vdW-DF2": 0.8, "RPBE": 0.8, "ωB97M-V": 0.86}, {"member": "Sn", "note": "F* + SnCl₄ → Cl* + SnFCl₃. Sn goes to a terminal F of the same Hf atom. The Sn–F bond is already made at the path's start, and its forming may have a barrier. In r²SCAN+rVV10 this path's own products lie 0.9 eV above the saddle.", "r²SCAN+rVV10": 0.46, "HSE06-D3(BJ)": 0.46, "rev-vdW-DF2": 0.47, "RPBE": 0.43, "ωB97M-V": 0.45}, {"member": "Ti", "note": "F* + TiCl₄ → Cl* + TiFCl₃. Ti goes to a terminal F of the same Hf atom. The Ti–F bond is already made at the path's start, and its forming may have a barrier. In r²SCAN+rVV10 this path's own products lie 0.6 eV above the saddle. Its own record lists a doubt. Its saddle is very loose, or another motion's.", "r²SCAN+rVV10": 0.44, "HSE06-D3(BJ)": 0.41, "rev-vdW-DF2": 0.35, "RPBE": 0.26, "ωB97M-V": 0.4}], "agreement": {"margin": 0.03, "all methods but RPBE": {"on_each_member's_sign": {"agree": 5, "disagree": 0}, "on_each_pair's_order": {"agree": 7, "disagree": 0, "too_close_to_tell": 3}}, "all methods": {"on_each_member's_sign": {"agree": 5, "disagree": 0}, "on_each_pair's_order": {"agree": 7, "disagree": 0, "too_close_to_tell": 3}}, "HSE06-D3(BJ) against r²SCAN+rVV10": {"on_each_member's_sign": {"agree": 5, "disagree": 0}, "on_each_pair's_order": {"agree": 7, "disagree": 0, "too_close_to_tell": 3}, "mean_difference": 0.016, "mean_absolute_difference_as_percent_of_the_mean_size": 6.3, "mean_absolute_difference_in_changes_between_members_as_percent_of_their_mean_size": 29.8}, "rev-vdW-DF2 against r²SCAN+rVV10": {"on_each_member's_sign": {"agree": 5, "disagree": 0}, "on_each_pair's_order": {"agree": 7, "disagree": 0, "too_close_to_tell": 3}, "mean_difference": -0.018, "mean_absolute_difference_as_percent_of_the_mean_size": 8.7, "mean_absolute_difference_in_changes_between_members_as_percent_of_their_mean_size": 36.5}, "ωB97M-V against r²SCAN+rVV10": {"on_each_member's_sign": {"agree": 5, "disagree": 0}, "on_each_pair's_order": {"agree": 7, "disagree": 0, "too_close_to_tell": 3}, "mean_difference": 0.042, "mean_absolute_difference_as_percent_of_the_mean_size": 10.8, "mean_absolute_difference_in_changes_between_members_as_percent_of_their_mean_size": 51.0}, "RPBE against r²SCAN+rVV10": {"on_each_member's_sign": {"agree": 5, "disagree": 0}, "on_each_pair's_order": {"agree": 7, "disagree": 0, "too_close_to_tell": 3}, "mean_difference": -0.022, "mean_absolute_difference_as_percent_of_the_mean_size": 14.3, "mean_absolute_difference_in_changes_between_members_as_percent_of_their_mean_size": 68.3}}}, {"quantity": "the largest rise on the whole way from the reactants to the products, any desorption included, in eV", "methods_and_checks": ["A model of a step in thermal atomic layer etching. Materials and reagents are varied systematically, so this pair needn't be a known or workable etch. A star marks what is bound to the surface. Each gas is the one written molecule, though some would condense or form dimers, as those of Al and Ga do strongly. Plane-wave PAW DFT on slabs in the DFT code, with no zero-point terms. A learned potential proposed the structures, r²SCAN+rVV10 converged them, and any other method is a single point on those. This sort missed our check against the temperatures at which chlorosilanes begin to exchange Cl for F on fluoride powders, which tests only an order. Over 14 cases, the path's highest point over the free reagent in r²SCAN+rVV10 put 16 of 22 like pairs (73%) in the measured order, where the mark was 75% and chance gives 50%. No other reagent or sort of surface was tested. Si(CH₃)₄, which doesn't react, lay above SiCl₄ on 5 of the 5 fluorides that have both values, where the mark was 5 of 6. No single step's measured barrier was found. RPBE has no dispersion term, so can put a state that dispersion binds, as it does a large adsorbed molecule, far too high. The methods' agreement is therefore also counted without it. A search with twice the effort and another seed led DFT to a highest saddle or a product over 0.1 eV lower in 8 of 28 repeated cases (by up to 1.19 eV), and to another sort of outcome in 3. On bare oxides alone, it found a lower one in 4 of 7. "], "members": [{"member": "C", "note": "F* + CCl₄ → Cl* + CFCl₃. C goes to a terminal F of the same Hf atom. On its way CCl₃ is held as a cation, with a Bader charge of +0.9. In r²SCAN+rVV10 this path's own products lie 0.2 eV above the saddle.", "r²SCAN+rVV10": 0.6, "HSE06-D3(BJ)": 0.55, "rev-vdW-DF2": 0.52, "RPBE": 1.28, "ωB97M-V": 0.64}, {"member": "Ge", "note": "F* + GeCl₄ → Cl* + GeFCl₃. Ge goes to a terminal F of the same Hf atom. In r²SCAN+rVV10 this path's own products lie 0.3 eV above the saddle.", "r²SCAN+rVV10": 0.96, "HSE06-D3(BJ)": 0.92, "rev-vdW-DF2": 0.78, "RPBE": 1.29, "ωB97M-V": 0.98}, {"member": "Si", "note": "F* + SiCl₄ → Cl* + SiFCl₃. Si goes to a terminal F of the same Hf atom.", "r²SCAN+rVV10": 0.85, "HSE06-D3(BJ)": 0.83, "rev-vdW-DF2": 0.8, "RPBE": 1.44, "ωB97M-V": 0.86}, {"member": "Sn", "note": "F* + SnCl₄ → Cl* + SnFCl₃. Sn goes to a terminal F of the same Hf atom. The Sn–F bond is already made at the path's start, and its forming may have a barrier. In r²SCAN+rVV10 this path's own products lie 0.9 eV above the saddle.", "r²SCAN+rVV10": 1.36, "HSE06-D3(BJ)": 1.29, "rev-vdW-DF2": 1.07, "RPBE": 1.05, "ωB97M-V": 1.37}, {"member": "Ti", "note": "F* + TiCl₄ → Cl* + TiFCl₃. Ti goes to a terminal F of the same Hf atom. The Ti–F bond is already made at the path's start, and its forming may have a barrier. In r²SCAN+rVV10 this path's own products lie 0.6 eV above the saddle. Its own record lists a doubt.", "r²SCAN+rVV10": 1.07, "HSE06-D3(BJ)": 0.98, "rev-vdW-DF2": 0.64, "RPBE": 0.96, "ωB97M-V": 1.01}], "agreement": {"margin": 0.03, "all methods but RPBE": {"on_each_member's_sign": {"agree": 5, "disagree": 0}, "on_each_pair's_order": {"agree": 7, "disagree": 2, "too_close_to_tell": 1}}, "all methods": {"on_each_member's_sign": {"agree": 5, "disagree": 0}, "on_each_pair's_order": {"agree": 2, "disagree": 7, "too_close_to_tell": 1}}, "HSE06-D3(BJ) against r²SCAN+rVV10": {"on_each_member's_sign": {"agree": 5, "disagree": 0}, "on_each_pair's_order": {"agree": 10, "disagree": 0}, "mean_difference": -0.054, "mean_absolute_difference_as_percent_of_the_mean_size": 5.6, "mean_absolute_difference_in_changes_between_members_as_percent_of_their_mean_size": 9.8}, "rev-vdW-DF2 against r²SCAN+rVV10": {"on_each_member's_sign": {"agree": 5, "disagree": 0}, "on_each_pair's_order": {"agree": 7, "disagree": 2, "too_close_to_tell": 1}, "mean_difference": -0.206, "mean_absolute_difference_as_percent_of_the_mean_size": 21.3, "mean_absolute_difference_in_changes_between_members_as_percent_of_their_mean_size": 55.7}, "ωB97M-V against r²SCAN+rVV10": {"on_each_member's_sign": {"agree": 5, "disagree": 0}, "on_each_pair's_order": {"agree": 9, "disagree": 0, "too_close_to_tell": 1}, "mean_difference": 0.004, "mean_absolute_difference_as_percent_of_the_mean_size": 2.9, "mean_absolute_difference_in_changes_between_members_as_percent_of_their_mean_size": 12.1}, "RPBE against r²SCAN+rVV10": {"on_each_member's_sign": {"agree": 5, "disagree": 0}, "on_each_pair's_order": {"agree": 2, "disagree": 7, "too_close_to_tell": 1}, "mean_difference": 0.236, "mean_absolute_difference_as_percent_of_the_mean_size": 41.7, "mean_absolute_difference_in_changes_between_members_as_percent_of_their_mean_size": 154.0}}}, {"quantity": "the saddle's energy from the gas, in eV", "methods_and_checks": ["A model of a step in thermal atomic layer etching. Materials and reagents are varied systematically, so this pair needn't be a known or workable etch. A star marks what is bound to the surface. Each gas is the one written molecule, though some would condense or form dimers, as those of Al and Ga do strongly. Plane-wave PAW DFT on slabs in the DFT code, with no zero-point terms. A learned potential proposed the structures, r²SCAN+rVV10 converged them, and any other method is a single point on those. This sort missed our check against the temperatures at which chlorosilanes begin to exchange Cl for F on fluoride powders, which tests only an order. Over 14 cases, the path's highest point over the free reagent in r²SCAN+rVV10 put 16 of 22 like pairs (73%) in the measured order, where the mark was 75% and chance gives 50%. No other reagent or sort of surface was tested. Si(CH₃)₄, which doesn't react, lay above SiCl₄ on 5 of the 5 fluorides that have both values, where the mark was 5 of 6. No single step's measured barrier was found. RPBE has no dispersion term, so can put a state that dispersion binds, as it does a large adsorbed molecule, far too high. The methods' agreement is therefore also counted without it. A search with twice the effort and another seed led DFT to a highest saddle or a product over 0.1 eV lower in 8 of 28 repeated cases (by up to 1.19 eV), and to another sort of outcome in 3. On bare oxides alone, it found a lower one in 4 of 7. "], "members": [{"member": "C", "note": "F* + CCl₄ → Cl* + CFCl₃. C goes to a terminal F of the same Hf atom. On its way CCl₃ is held as a cation, with a Bader charge of +0.9. In r²SCAN+rVV10 this path's own products lie 0.2 eV above the saddle.", "r²SCAN+rVV10": -0.18, "HSE06-D3(BJ)": 0.07, "rev-vdW-DF2": 0.14, "RPBE": 1.28, "ωB97M-V": 0.06}, {"member": "Ge", "note": "F* + GeCl₄ → Cl* + GeFCl₃. Ge goes to a terminal F of the same Hf atom. In r²SCAN+rVV10 this path's own products lie 0.3 eV above the saddle.", "r²SCAN+rVV10": 0.02, "HSE06-D3(BJ)": 0.1, "rev-vdW-DF2": 0.23, "RPBE": 1.29, "ωB97M-V": 0.07}, {"member": "Si", "note": "F* + SiCl₄ → Cl* + SiFCl₃. Si goes to a terminal F of the same Hf atom.", "r²SCAN+rVV10": 0.24, "HSE06-D3(BJ)": 0.27, "rev-vdW-DF2": 0.42, "RPBE": 1.44, "ωB97M-V": 0.24}, {"member": "Sn", "note": "F* + SnCl₄ → Cl* + SnFCl₃. Sn goes to a terminal F of the same Hf atom. The Sn–F bond is already made at the path's start, and its forming may have a barrier. In r²SCAN+rVV10 this path's own products lie 0.9 eV above the saddle.", "r²SCAN+rVV10": -0.34, "HSE06-D3(BJ)": -0.25, "rev-vdW-DF2": -0.01, "RPBE": 1.05, "ωB97M-V": -0.35}, {"member": "Ti", "note": "F* + TiCl₄ → Cl* + TiFCl₃. Ti goes to a terminal F of the same Hf atom. The Ti–F bond is already made at the path's start, and its forming may have a barrier. In r²SCAN+rVV10 this path's own products lie 0.6 eV above the saddle. Its own record lists a doubt. Its saddle is very loose, or another motion's.", "r²SCAN+rVV10": -0.6, "HSE06-D3(BJ)": -0.57, "rev-vdW-DF2": -0.25, "RPBE": 0.96, "ωB97M-V": -0.63}], "agreement": {"margin": 0.03, "all methods but RPBE": {"on_each_member's_sign": {"agree": 2, "disagree": 1, "too_close_to_tell": 2}, "on_each_pair's_order": {"agree": 9, "disagree": 0, "too_close_to_tell": 1}}, "all methods": {"on_each_member's_sign": {"agree": 1, "disagree": 3, "too_close_to_tell": 1}, "on_each_pair's_order": {"agree": 9, "disagree": 0, "too_close_to_tell": 1}}, "HSE06-D3(BJ) against r²SCAN+rVV10": {"on_each_member's_sign": {"agree": 3, "disagree": 1, "too_close_to_tell": 1}, "on_each_pair's_order": {"agree": 9, "disagree": 0, "too_close_to_tell": 1}, "mean_difference": 0.096, "mean_absolute_difference_as_percent_of_the_mean_size": 34.8, "mean_absolute_difference_in_changes_between_members_as_percent_of_their_mean_size": 24.5}, "rev-vdW-DF2 against r²SCAN+rVV10": {"on_each_member's_sign": {"agree": 2, "disagree": 1, "too_close_to_tell": 2}, "on_each_pair's_order": {"agree": 10, "disagree": 0}, "mean_difference": 0.278, "mean_absolute_difference_as_percent_of_the_mean_size": 100.7, "mean_absolute_difference_in_changes_between_members_as_percent_of_their_mean_size": 22.5}, "ωB97M-V against r²SCAN+rVV10": {"on_each_member's_sign": {"agree": 3, "disagree": 1, "too_close_to_tell": 1}, "on_each_pair's_order": {"agree": 9, "disagree": 0, "too_close_to_tell": 1}, "mean_difference": 0.05, "mean_absolute_difference_as_percent_of_the_mean_size": 23.9, "mean_absolute_difference_in_changes_between_members_as_percent_of_their_mean_size": 29.4}, "RPBE against r²SCAN+rVV10": {"on_each_member's_sign": {"agree": 1, "disagree": 3, "too_close_to_tell": 1}, "on_each_pair's_order": {"agree": 9, "disagree": 0, "too_close_to_tell": 1}, "mean_difference": 1.38, "mean_absolute_difference_as_percent_of_the_mean_size": 498.6, "mean_absolute_difference_in_changes_between_members_as_percent_of_their_mean_size": 44.6}}}, {"quantity": "the adsorption energy, in eV", "methods_and_checks": ["A model of a step in thermal atomic layer etching. Materials and reagents are varied systematically, so this pair needn't be a known or workable etch. A star marks what is bound to the surface. Each gas is the one written molecule, though some would condense or form dimers, as those of Al and Ga do strongly. Plane-wave PAW DFT on slabs in the DFT code, with no zero-point terms. A learned potential proposed the structures, r²SCAN+rVV10 converged them, and any other method is a single point on those. This sort missed our check against the temperatures at which chlorosilanes begin to exchange Cl for F on fluoride powders, which tests only an order. Over 14 cases, the path's highest point over the free reagent in r²SCAN+rVV10 put 16 of 22 like pairs (73%) in the measured order, where the mark was 75% and chance gives 50%. No other reagent or sort of surface was tested. Si(CH₃)₄, which doesn't react, lay above SiCl₄ on 5 of the 5 fluorides that have both values, where the mark was 5 of 6. No single step's measured barrier was found. RPBE has no dispersion term, so can put a state that dispersion binds, as it does a large adsorbed molecule, far too high. The methods' agreement is therefore also counted without it. A search with twice the effort and another seed led DFT to a highest saddle or a product over 0.1 eV lower in 8 of 28 repeated cases (by up to 1.19 eV), and to another sort of outcome in 3. On bare oxides alone, it found a lower one in 4 of 7. "], "members": [{"member": "C", "note": "F* + CCl₄ → Cl* + CFCl₃.", "r²SCAN+rVV10": -0.63, "HSE06-D3(BJ)": -0.48, "rev-vdW-DF2": -0.38, "RPBE": 0.68, "ωB97M-V": -0.58}, {"member": "Ge", "note": "F* + GeCl₄ → Cl* + GeFCl₃.", "r²SCAN+rVV10": -0.64, "HSE06-D3(BJ)": -0.6, "rev-vdW-DF2": -0.41, "RPBE": 0.62, "ωB97M-V": -0.66}, {"member": "Si", "note": "F* + SiCl₄ → Cl* + SiFCl₃.", "r²SCAN+rVV10": -0.6, "HSE06-D3(BJ)": -0.57, "rev-vdW-DF2": -0.38, "RPBE": 0.64, "ωB97M-V": -0.62}, {"member": "Sn", "note": "F* + SnCl₄ → Cl* + SnFCl₃. The gas is bound as an adduct, by its Sn to the surface's F.", "r²SCAN+rVV10": -0.8, "HSE06-D3(BJ)": -0.71, "rev-vdW-DF2": -0.49, "RPBE": 0.63, "ωB97M-V": -0.8}, {"member": "Ti", "note": "F* + TiCl₄ → Cl* + TiFCl₃. The gas is bound as an adduct, by its Ti to the surface's F. A ligand has all but passed to the surface. Its own record lists a doubt.", "r²SCAN+rVV10": -1.04, "HSE06-D3(BJ)": -0.97, "rev-vdW-DF2": -0.6, "RPBE": 0.7, "ωB97M-V": -1.02}], "agreement": {"margin": 0.03, "all methods but RPBE": {"on_each_member's_sign": {"agree": 5, "disagree": 0}, "on_each_pair's_order": {"agree": 7, "disagree": 0, "too_close_to_tell": 3}}, "all methods": {"on_each_member's_sign": {"agree": 0, "disagree": 5}, "on_each_pair's_order": {"agree": 1, "disagree": 3, "too_close_to_tell": 6}}, "HSE06-D3(BJ) against r²SCAN+rVV10": {"on_each_member's_sign": {"agree": 5, "disagree": 0}, "on_each_pair's_order": {"agree": 7, "disagree": 0, "too_close_to_tell": 3}, "mean_difference": 0.076, "mean_absolute_difference_as_percent_of_the_mean_size": 10.2, "mean_absolute_difference_in_changes_between_members_as_percent_of_their_mean_size": 27.6}, "rev-vdW-DF2 against r²SCAN+rVV10": {"on_each_member's_sign": {"agree": 5, "disagree": 0}, "on_each_pair's_order": {"agree": 7, "disagree": 0, "too_close_to_tell": 3}, "mean_difference": 0.29, "mean_absolute_difference_as_percent_of_the_mean_size": 39.1, "mean_absolute_difference_in_changes_between_members_as_percent_of_their_mean_size": 49.5}, "ωB97M-V against r²SCAN+rVV10": {"on_each_member's_sign": {"agree": 5, "disagree": 0}, "on_each_pair's_order": {"agree": 8, "disagree": 0, "too_close_to_tell": 2}, "mean_difference": 0.006, "mean_absolute_difference_as_percent_of_the_mean_size": 3.0, "mean_absolute_difference_in_changes_between_members_as_percent_of_their_mean_size": 17.1}, "RPBE against r²SCAN+rVV10": {"on_each_member's_sign": {"agree": 0, "disagree": 5}, "on_each_pair's_order": {"agree": 1, "disagree": 3, "too_close_to_tell": 6}, "mean_difference": 1.4, "mean_absolute_difference_as_percent_of_the_mean_size": 188.1, "mean_absolute_difference_in_changes_between_members_as_percent_of_their_mean_size": 111.4}}}, {"quantity": "the reaction energy, in eV", "methods_and_checks": ["A model of a step in thermal atomic layer etching. Materials and reagents are varied systematically, so this pair needn't be a known or workable etch. A star marks what is bound to the surface. Each gas is the one written molecule, though some would condense or form dimers, as those of Al and Ga do strongly. Plane-wave PAW DFT on slabs in the DFT code, with no zero-point terms. A learned potential proposed the structures, r²SCAN+rVV10 converged them, and any other method is a single point on those. This sort missed our check against the temperatures at which chlorosilanes begin to exchange Cl for F on fluoride powders, which tests only an order. Over 14 cases, the path's highest point over the free reagent in r²SCAN+rVV10 put 16 of 22 like pairs (73%) in the measured order, where the mark was 75% and chance gives 50%. No other reagent or sort of surface was tested. Si(CH₃)₄, which doesn't react, lay above SiCl₄ on 5 of the 5 fluorides that have both values, where the mark was 5 of 6. No single step's measured barrier was found. RPBE has no dispersion term, so can put a state that dispersion binds, as it does a large adsorbed molecule, far too high. The methods' agreement is therefore also counted without it. A search with twice the effort and another seed led DFT to a highest saddle or a product over 0.1 eV lower in 8 of 28 repeated cases (by up to 1.19 eV), and to another sort of outcome in 3. On bare oxides alone, it found a lower one in 4 of 7. "], "members": [{"member": "C", "note": "F* + CCl₄ → Cl* + CFCl₃.", "r²SCAN+rVV10": -0.02, "HSE06-D3(BJ)": -0.03, "rev-vdW-DF2": 0.08, "RPBE": 0.14, "ωB97M-V": 0.01}, {"member": "Ge", "note": "F* + GeCl₄ → Cl* + GeFCl₃.", "r²SCAN+rVV10": 0.31, "HSE06-D3(BJ)": 0.32, "rev-vdW-DF2": 0.37, "RPBE": 0.45, "ωB97M-V": 0.32}, {"member": "Si", "note": "F* + SiCl₄ → Cl* + SiFCl₃.", "r²SCAN+rVV10": -0.3, "HSE06-D3(BJ)": -0.29, "rev-vdW-DF2": -0.23, "RPBE": -0.1, "ωB97M-V": -0.3}, {"member": "Sn", "note": "F* + SnCl₄ → Cl* + SnFCl₃.", "r²SCAN+rVV10": 0.56, "HSE06-D3(BJ)": 0.58, "rev-vdW-DF2": 0.58, "RPBE": 0.65, "ωB97M-V": 0.58}, {"member": "Ti", "note": "F* + TiCl₄ → Cl* + TiFCl₃. Its own record lists a doubt.", "r²SCAN+rVV10": 0.02, "HSE06-D3(BJ)": 0.01, "rev-vdW-DF2": 0.05, "RPBE": 0.11, "ωB97M-V": -0.02}], "agreement": {"margin": 0.03, "all methods but RPBE": {"on_each_member's_sign": {"agree": 3, "disagree": 0, "too_close_to_tell": 2}, "on_each_pair's_order": {"agree": 9, "disagree": 0, "too_close_to_tell": 1}}, "all methods": {"on_each_member's_sign": {"agree": 3, "disagree": 0, "too_close_to_tell": 2}, "on_each_pair's_order": {"agree": 9, "disagree": 0, "too_close_to_tell": 1}}, "HSE06-D3(BJ) against r²SCAN+rVV10": {"on_each_member's_sign": {"agree": 3, "disagree": 0, "too_close_to_tell": 2}, "on_each_pair's_order": {"agree": 10, "disagree": 0}, "mean_difference": 0.004, "mean_absolute_difference_as_percent_of_the_mean_size": 5.0, "mean_absolute_difference_in_changes_between_members_as_percent_of_their_mean_size": 3.9}, "rev-vdW-DF2 against r²SCAN+rVV10": {"on_each_member's_sign": {"agree": 3, "disagree": 0, "too_close_to_tell": 2}, "on_each_pair's_order": {"agree": 9, "disagree": 0, "too_close_to_tell": 1}, "mean_difference": 0.056, "mean_absolute_difference_as_percent_of_the_mean_size": 23.1, "mean_absolute_difference_in_changes_between_members_as_percent_of_their_mean_size": 9.8}, "ωB97M-V against r²SCAN+rVV10": {"on_each_member's_sign": {"agree": 3, "disagree": 0, "too_close_to_tell": 2}, "on_each_pair's_order": {"agree": 9, "disagree": 0, "too_close_to_tell": 1}, "mean_difference": 0.004, "mean_absolute_difference_as_percent_of_the_mean_size": 8.3, "mean_absolute_difference_in_changes_between_members_as_percent_of_their_mean_size": 7.8}, "RPBE against r²SCAN+rVV10": {"on_each_member's_sign": {"agree": 3, "disagree": 0, "too_close_to_tell": 2}, "on_each_pair's_order": {"agree": 9, "disagree": 0, "too_close_to_tell": 1}, "mean_difference": 0.136, "mean_absolute_difference_as_percent_of_the_mean_size": 56.2, "mean_absolute_difference_in_changes_between_members_as_percent_of_their_mean_size": 14.1}}}]}